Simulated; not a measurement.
{"formula": "ZnInAlTe4", "space_group": "I-4", "property": "spin–orbit splittings at the band edges", "method": {"name": "r²SCAN with spin–orbit coupling", "program": "dft", "known_error": "In our tests on 11 semiconductors with no atom heavier than tellurium, r²SCAN's split-off energies were typically 5% under the measured ones (in Carrier and Wei, arXiv:cond-mat/0403409), while its gaps are usually too narrow, and its spin splittings have had only one test against measurement (Sakano et al., arXiv:1205.3005)."}, "notes": ["The bands, and so the gap, were made self-consistent with spin–orbit coupling, with no atom moved.", "Coordinates of k are in the reciprocal axes of the conventional cell.", "The remaining notes are on the crystal's structure and ground state.", "The gap in r²SCAN+rVV10 is typically 20 to 30% too narrow, by our tests.", "With spin–orbit coupling a gap in r²SCAN+rVV10 is usually too narrow, so it needn't be nearer the real one than the gap without."], "values": {"r²SCAN_gap_without_the_coupling_eV": 1.48, "r²SCAN_gap_with_the_coupling_eV": 1.22, "valence_top_at": "Γ", "conduction_bottom_at": "zone-boundary point k = (0, 0, 1)", "valence_split_off_energy_eV": 0.81, "valence_spin_splitting_meV": 0, "valence_spin_splitting_coefficient_α_eV_Å": 0.06, "conduction_spin_splitting_meV": 0, "conduction_spin_splitting_coefficient_α_eV_Å": 0.13}, "structure": {"cell": {"a": 6.145, "c": 11.891}, "sites": [["Zn", "2a", 0, 0, 0], ["In", "2b", 0, 0, 0.5], ["Al", "2c", 0, 0.5, 0.25], ["Te", "8g", 0.2279, 0.2502, 0.8618]], "relaxed_in": "r²SCAN+rVV10", "starting_structure": "a calculated one, made by putting other elements into a structure from the Materials Project or the Crystallography Open Database and relaxing it with the learned potential PET-OMat"}, "ground_state": {"method": "r²SCAN+rVV10", "program": "dft", "energy_above_hull_meV_per_atom": 0, "magnetic_order": "none"}, "notes_on_the_results": {"notes": ["Without the coupling, the valence edge at Γ has three levels within 197 meV. With it, the second pair of levels there lies 140 meV lower than the first, and the third 895 meV lower. That fits one threefold level which the crystal field has split, with a split-off energy of 809 meV, though the levels' orbitals weren't examined.", "Without the coupling, the conduction edge isn't a threefold level that lies clear of the other bands, so it gets no split-off energy.", "Spins at the valence edge: the band's two branches lie within 1 meV of each other. Near Γ they part by 2αk, with a linear coefficient α of 0.06 eV Å across [0 0 1] and next to nothing along it. The two branches carry next to no spin.", "Spins at the conduction edge: the band's two branches lie within 1 meV of each other. Near the zone-boundary point k = (0, 0, 1) they part by 2αk, with a linear coefficient α of 0.13 eV Å across [0 0 1] and next to nothing along it. The spins turn the opposite way to k as k goes round the point, in Dresselhaus's pattern. Their component along any one axis makes up at most 50% of their squared length, with each direction of k weighted by its splitting squared. Rashba's pattern makes up 0% of the spins' squared length, with the same weights."]}, "run_times": {"this_property": ["r²SCAN single point, 2 runs (7 atoms): 10 s (4×4×4 k-mesh) and 17 s (200 k-points) on 4 vCPUs (AMD EPYC).", "r²SCAN single point with band energies, 2 runs (7 atoms, 4×4×4 k-mesh): 16 s (bands at 27 k-points) and 22 s (bands at 62 k-points) on 4 vCPUs (AMD EPYC).", "r²SCAN+SOC single point with band energies (7 atoms, 4×4×4 k-mesh, with a search for the band edges over many further k-points): 21 s on 16 vCPUs (AMD EPYC).", "Together these used 9.9 vCPU-minutes."]}}